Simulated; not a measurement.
{"formula": "PdPtAu", "space_group": "P3m1", "property": "Mössbauer parameters", "of": {"nucleus": "197Au"}, "method": {"name": "r²SCAN", "program": "dft", "known_error": "Those of linear gold(I) were 11 to 38% too small, and those of square-planar gold(III) up to 1.9 mm/s off, most of all where the measured one is near zero. These runs use the DFT code's usual PAW data, as the ground state did."}, "notes": ["The hyperfine field rests on the calculated magnetic order, leaves out its orbital and dipolar parts, which can be as large, and isn't given as a value. It has hardly been tested at this nucleus, and may be several times off.", "Spin–orbit coupling is left out, which can move the gradients at and beside Pt and Au. In our tests it moved some heavy elements' by next to nothing, and Bi's in Bi₂Se₃ by over half.", "The gradients are those of the magnetic state, whose order, uneven filling of the orbitals or slight distortion can give a site a gradient or an asymmetry that the structure's symmetry forbids."], "caution": "The crystal's structure or ground state is in some doubt; see the notes after the results.", "structure": {"cell": {"a": 2.807, "c": 6.97}, "sites": [["Pd", "1a", 0, 0, 0], ["Pt", "1b", "1/3", "2/3", 0.3242], ["Au", "1c", "2/3", "1/3", 0.6668]], "relaxed_in": "r²SCAN", "starting_structure": "a calculated one from the Materials Project"}, "values": {"sites": {"Au": {"isomer_shift_mm_per_s": null, "quadrupole_splitting_mm_per_s": -0.07, "Vzz_1e21_V_per_m2": -0.63, "asymmetry": 0, "Vzz_axis": "along c", "contact_hyperfine_field_T": null}}}, "ground_state": {"method": "r²SCAN", "program": "dft", "energy_above_hull_meV_per_atom": 61, "magnetic_order": "ferromagnetic", "kind_of_order_is_decided_in_this_method": false}, "notes_on_the_results": {"notes": ["The parameters are for atoms at rest. Velocities are for the γ ray of 77.3 keV. The splitting has the sign of eQVzz, for the ground level's tabulated quadrupole moment Q of +547 mb (Stone, IAEA, INDC(NDS)-0833, 2021).", "At Au the isomer shift comes out as −0.34 mm/s.", "At Au the calculation gives a contact hyperfine field of −7.7 T, counted as positive along the crystal's net spin moment.", "By Löwdin's projections in the DFT code, Au's d orbitals hold 9.73 electrons, and dxy + dx²−y² − (dxz + dyz)/2 − dz² is +0.01, with z along the axis of Vzz. These counts move charge from anions to cations, so they compare only between sites with like neighbours, and to about 0.03 electron. A positive imbalance makes Vzz more positive, but uneven p orbitals, which aren't counted, often outweigh it.", "The isomer shift is against a source in Pt, from the density at the nucleus by a straight line that is fitted to the measured shifts of 12 sites. It misses those by nearly a fifth of their range, so the shift isn't given as a value.", "The remaining notes are on the crystal's structure and ground state.", "The magnetic order is undecided, since the lowest states are too close to rank with confidence. DFT often gives a metal weak moments that the real one lacks, so this one's may not be real.", "The moments vanish in a run with spin–orbit coupling, so the magnetic order that is given may exist only without it."]}, "run_times": {"this_property": ["r²SCAN single point with electric field gradients (3 atoms, 23,814 k-points, spin-polarised): 5.1 min on 16 vCPUs (Intel Xeon).", "r²SCAN single point with electric field gradients on a coarser k-mesh as a check (3 atoms, 9,000 k-points, spin-polarised): 2.6 min on 4 vCPUs (Intel Xeon).", "r²SCAN single point (3 atoms, 4,608 k-points, spin-polarised): 2.1 min on 4 vCPUs (AMD EPYC).", "Together these used 1.7 vCPU-hours."]}}